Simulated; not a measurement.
{"series": "XPS shifts: added H atoms in amorphous In–Ga–Zn oxides in which Zn is 2/3 of the cations", "what_changes": "how much of the rest is Ga, in place of In, and the rate of cooling where the members' names differ in it", "about": "These values are gathered from the members' own records, and the series may have further members that aren't given here. A pair of members is compared in the methods that have both. The methods disagree on it if two put it in opposite orders, each by more than any stated margin, and it's otherwise too close to tell if one is within that margin. Signs are counted likewise. A percentage is null where the mean size is within the margin. Agreement between methods doesn't show that they're right.", "quantities": [{"quantity": "the mean over a film of the In 3d shift of a metal with a share of the trapped electrons at charge −1 (with two electrons trapped on metals), with the hole, in eV", "methods_and_checks": ["Plane-wave PAW DFT in VASP 6.6.1, with the potentials In_d, Ga_d_GW, Zn, O and H, at 450 eV, in a periodic amorphous cell of about 72 metal atoms, made self-consistent at the one k-point (¼, ¼, ¼). Each run begins with a rough one in PBEsol, which in a charged cell gives a BRMIX warning, as it starts from neutral atoms. Every run is a single point at a structure that r²SCAN relaxed in our DFT code, in a cell that a learned potential had quenched. A defect's structure is a minimum from a search about one site. It needn't be the lowest there, nor its charge the stable one. The cell has one defect for about 100 O, and a uniform background cancels any charge. Its O are matched to the perfect film's by the least movement, which also names any vacant site, and a distance from the defect is from the nearest of that site and its H. r²SCAN and LAK are meta-GGAs, and HSE06 is a screened hybrid. A shift is a core electron's binding energy, as XPS sees it, less its element's mean in the perfect cell. An initial-state shift has no hole, and is that of the depth of r²SCAN's 1s level, for the metals too. A shift with the hole comes from the cost in total energy of taking an electron from one atom's O 1s, In 3d, Ga 2p or Zn 2p shell and out of the cell, while the valence electrons relax, without spin, and the atoms and the other core electrons are held. That cost less the 1s level's depth is set against its mean over eight O, or two atoms of that metal, drawn at random from the perfect cell, and the difference is added to the initial-state shift. A defect's cell is aligned with the perfect one on the levels of the half of the atoms that lie furthest from the defect. The atoms described are any hydroxyl's O, the nearest metal to any H on metal and, where electrons are trapped, the nearby metal or pair of metals whose spheres gain most s electrons in r²SCAN. Beside an H, those must also match the metals that hold the electrons in our DFT code. If that leaves no O or no metal, the most changed one is added, which is that within 4 Å whose 1s level the defect moves most, up or down. In, Ga and Zn count as bonded to O within 2.65, 2.35 and 2.5 Å, and to H within 2.45, 2.2 and 2.25, and H to O within 1.3. An initial-state shift can have the wrong sign beside a defect: in our first 450 or so defects, r²SCAN's hole added 0.4 to 1.0 eV at a hydroxyl, and took 0.3 to 1.0 eV from a metal with trapped electrons, 0.2 ± 0.1 from a hydride's metal and 0.1 ± 0.2 from an O beside a vacancy. Beside a charged defect that was alone, with no free carriers, the shifts would be roughly 0.2 eV higher for each positive charge and lower for each negative one, which can be 100% of them, and that isn't added. The few drawn atoms leave the zero of the shifts with a hole unsure by about 0.04 eV, or 8% of a shift of 0.5 eV. In five defects' cells, a cutoff of 600 eV or four k-points moved r²SCAN's shifts by at most 0.01 eV, or 2% of their mean size. Between gases, such shifts were within about 5% of those of PySCF with all electrons, though each metal had only two or three gases. No larger cell was tried, and no second code has repeated a film. Against hydroxyls' measured O 1s shifts in eight crystalline hydroxides and oxyhydroxides, r²SCAN's were 14% (0.16 eV) off on average, mostly too small, which passes our bar of 25%. LAK's and HSE06's were 12% off. In amorphous InGaZnO₄, ZnGa₂O₄ and ZnAl₂O₄, seven separations of O 1s from a metal's line, less the same in that metal's own oxide, were 92% (0.23 eV) off in r²SCAN, which misses that bar, though the sources themselves scatter by 0.1 to 0.3 eV. The shifts of metal–metal bonds in GaSe and InSe had the right sign and were 33% too small, but are too few for a test. No shift at a vacancy or a hydride was checked. Sites with no such form, which can be most of them, give no value. Two sites that lead to one form count once, and a quantity is over those that have it in all its methods. The methods share their atoms, so they can agree on a difference that is only the sample's scatter."], "members": [{"member": "In:Ga:Zn = 1:0:2, cooled at 10 K/ps", "note": "Over 32 values, with a standard error of about 0.05. In 27, the form is shallow in r²SCAN, and may ionise in a larger cell. In 7, the form lies over another that a wider search found at its site. In 32, the form is of a sort that in HSE06 is almost never as stable as charge +1, except in Ga-rich films with no In. In 18, the form leaves a lasting rearrangement of the film.", "r²SCAN": -0.35, "HSE06": -0.44}, {"member": "In:Ga:Zn = 1:1:4, cooled at 10 K/ps", "note": "Over 26 values, with a standard error of about 0.05. In 12, the form is shallow in r²SCAN, and may ionise in a larger cell. In 26, the form is of a sort that in HSE06 is almost never as stable as charge +1, except in Ga-rich films with no In. In 13, the form leaves a lasting rearrangement of the film. In 5, the form lies over another that a wider search found at its site. In 1, the form relaxes to another structure in HSE06.", "r²SCAN": -0.44, "LAK": -0.47, "HSE06": -0.5}]}, {"quantity": "the mean over a film of the In 3d shift of the most changed metal within 4 Å at charge +1, with the hole, in eV", "methods_and_checks": ["Plane-wave PAW DFT in VASP 6.6.1, with the potentials In_d, Ga_d_GW, Zn, O and H, at 450 eV, in a periodic amorphous cell of about 72 metal atoms, made self-consistent at the one k-point (¼, ¼, ¼). Each run begins with a rough one in PBEsol, which in a charged cell gives a BRMIX warning, as it starts from neutral atoms. Every run is a single point at a structure that r²SCAN relaxed in our DFT code, in a cell that a learned potential had quenched. A defect's structure is a minimum from a search about one site. It needn't be the lowest there, nor its charge the stable one. The cell has one defect for about 100 O, and a uniform background cancels any charge. Its O are matched to the perfect film's by the least movement, which also names any vacant site, and a distance from the defect is from the nearest of that site and its H. r²SCAN and LAK are meta-GGAs, and HSE06 is a screened hybrid. A shift is a core electron's binding energy, as XPS sees it, less its element's mean in the perfect cell. An initial-state shift has no hole, and is that of the depth of r²SCAN's 1s level, for the metals too. A shift with the hole comes from the cost in total energy of taking an electron from one atom's O 1s, In 3d, Ga 2p or Zn 2p shell and out of the cell, while the valence electrons relax, without spin, and the atoms and the other core electrons are held. That cost less the 1s level's depth is set against its mean over eight O, or two atoms of that metal, drawn at random from the perfect cell, and the difference is added to the initial-state shift. A defect's cell is aligned with the perfect one on the levels of the half of the atoms that lie furthest from the defect. The atoms described are any hydroxyl's O, the nearest metal to any H on metal and, where electrons are trapped, the nearby metal or pair of metals whose spheres gain most s electrons in r²SCAN. Beside an H, those must also match the metals that hold the electrons in our DFT code. If that leaves no O or no metal, the most changed one is added, which is that within 4 Å whose 1s level the defect moves most, up or down. In, Ga and Zn count as bonded to O within 2.65, 2.35 and 2.5 Å, and to H within 2.45, 2.2 and 2.25, and H to O within 1.3. An initial-state shift can have the wrong sign beside a defect: in our first 450 or so defects, r²SCAN's hole added 0.4 to 1.0 eV at a hydroxyl, and took 0.3 to 1.0 eV from a metal with trapped electrons, 0.2 ± 0.1 from a hydride's metal and 0.1 ± 0.2 from an O beside a vacancy. Beside a charged defect that was alone, with no free carriers, the shifts would be roughly 0.2 eV higher for each positive charge and lower for each negative one, which can be 100% of them, and that isn't added. The few drawn atoms leave the zero of the shifts with a hole unsure by about 0.04 eV, or 8% of a shift of 0.5 eV. In five defects' cells, a cutoff of 600 eV or four k-points moved r²SCAN's shifts by at most 0.01 eV, or 2% of their mean size. Between gases, such shifts were within about 5% of those of PySCF with all electrons, though each metal had only two or three gases. No larger cell was tried, and no second code has repeated a film. Against hydroxyls' measured O 1s shifts in eight crystalline hydroxides and oxyhydroxides, r²SCAN's were 14% (0.16 eV) off on average, mostly too small, which passes our bar of 25%. LAK's and HSE06's were 12% off. In amorphous InGaZnO₄, ZnGa₂O₄ and ZnAl₂O₄, seven separations of O 1s from a metal's line, less the same in that metal's own oxide, were 92% (0.23 eV) off in r²SCAN, which misses that bar, though the sources themselves scatter by 0.1 to 0.3 eV. The shifts of metal–metal bonds in GaSe and InSe had the right sign and were 33% too small, but are too few for a test. No shift at a vacancy or a hydride was checked. Sites with no such form, which can be most of them, give no value. Two sites that lead to one form count once, and a quantity is over those that have it in all its methods. The methods share their atoms, so they can agree on a difference that is only the sample's scatter."], "members": [{"member": "In:Ga:Zn = 1:0:2, cooled at 10 K/ps", "note": "Over 6 values, with a standard error of about 0.07. In 1, the form lies over another that a wider search found at its site. In 2, the form leaves a lasting rearrangement of the film.", "r²SCAN": 0.19, "LAK": 0.21, "HSE06": 0.21}, {"member": "In:Ga:Zn = 1:1:4, cooled at 10 K/ps", "note": "Over 5 values, with a standard error of about 0.14. In 5, the form leaves a lasting rearrangement of the film.", "LAK": 0.42, "HSE06": 0.41}]}, {"quantity": "the mean over a film of the O 1s shift of a hydroxyl's O at charge +1, with the hole, in eV", "methods_and_checks": ["Plane-wave PAW DFT in VASP 6.6.1, with the potentials In_d, Ga_d_GW, Zn, O and H, at 450 eV, in a periodic amorphous cell of about 72 metal atoms, made self-consistent at the one k-point (¼, ¼, ¼). Each run begins with a rough one in PBEsol, which in a charged cell gives a BRMIX warning, as it starts from neutral atoms. Every run is a single point at a structure that r²SCAN relaxed in our DFT code, in a cell that a learned potential had quenched. A defect's structure is a minimum from a search about one site. It needn't be the lowest there, nor its charge the stable one. The cell has one defect for about 100 O, and a uniform background cancels any charge. Its O are matched to the perfect film's by the least movement, which also names any vacant site, and a distance from the defect is from the nearest of that site and its H. r²SCAN and LAK are meta-GGAs, and HSE06 is a screened hybrid. A shift is a core electron's binding energy, as XPS sees it, less its element's mean in the perfect cell. An initial-state shift has no hole, and is that of the depth of r²SCAN's 1s level, for the metals too. A shift with the hole comes from the cost in total energy of taking an electron from one atom's O 1s, In 3d, Ga 2p or Zn 2p shell and out of the cell, while the valence electrons relax, without spin, and the atoms and the other core electrons are held. That cost less the 1s level's depth is set against its mean over eight O, or two atoms of that metal, drawn at random from the perfect cell, and the difference is added to the initial-state shift. A defect's cell is aligned with the perfect one on the levels of the half of the atoms that lie furthest from the defect. The atoms described are any hydroxyl's O, the nearest metal to any H on metal and, where electrons are trapped, the nearby metal or pair of metals whose spheres gain most s electrons in r²SCAN. Beside an H, those must also match the metals that hold the electrons in our DFT code. If that leaves no O or no metal, the most changed one is added, which is that within 4 Å whose 1s level the defect moves most, up or down. In, Ga and Zn count as bonded to O within 2.65, 2.35 and 2.5 Å, and to H within 2.45, 2.2 and 2.25, and H to O within 1.3. An initial-state shift can have the wrong sign beside a defect: in our first 450 or so defects, r²SCAN's hole added 0.4 to 1.0 eV at a hydroxyl, and took 0.3 to 1.0 eV from a metal with trapped electrons, 0.2 ± 0.1 from a hydride's metal and 0.1 ± 0.2 from an O beside a vacancy. Beside a charged defect that was alone, with no free carriers, the shifts would be roughly 0.2 eV higher for each positive charge and lower for each negative one, which can be 100% of them, and that isn't added. The few drawn atoms leave the zero of the shifts with a hole unsure by about 0.04 eV, or 8% of a shift of 0.5 eV. In five defects' cells, a cutoff of 600 eV or four k-points moved r²SCAN's shifts by at most 0.01 eV, or 2% of their mean size. Between gases, such shifts were within about 5% of those of PySCF with all electrons, though each metal had only two or three gases. No larger cell was tried, and no second code has repeated a film. Against hydroxyls' measured O 1s shifts in eight crystalline hydroxides and oxyhydroxides, r²SCAN's were 14% (0.16 eV) off on average, mostly too small, which passes our bar of 25%. LAK's and HSE06's were 12% off. In amorphous InGaZnO₄, ZnGa₂O₄ and ZnAl₂O₄, seven separations of O 1s from a metal's line, less the same in that metal's own oxide, were 92% (0.23 eV) off in r²SCAN, which misses that bar, though the sources themselves scatter by 0.1 to 0.3 eV. The shifts of metal–metal bonds in GaSe and InSe had the right sign and were 33% too small, but are too few for a test. No shift at a vacancy or a hydride was checked. Sites with no such form, which can be most of them, give no value. Two sites that lead to one form count once, and a quantity is over those that have it in all its methods. The methods share their atoms, so they can agree on a difference that is only the sample's scatter."], "members": [{"member": "In:Ga:Zn = 1:0:2, cooled at 10 K/ps", "note": "Over 27 values, with a standard error of about 0.08. In 4, the form lies over another that a wider search found at its site. In 1, the form relaxes to another structure in HSE06. In 5, the form leaves a lasting rearrangement of the film.", "r²SCAN": 1.56, "LAK": 1.71, "HSE06": 1.59}, {"member": "In:Ga:Zn = 1:1:4, cooled at 10 K/ps", "note": "Over 23 values, with a standard error of about 0.10. In 12, the form leaves a lasting rearrangement of the film. In 1, the form lies over another that a wider search found at its site.", "r²SCAN": 1.42, "LAK": 1.55, "HSE06": 1.45}, {"member": "In:Ga:Zn = 0:1:2, cooled at 30 K/ps", "note": "Over 27 values, with a standard error of about 0.09. In 14, the form leaves a lasting rearrangement of the film. In 1, the form lies over another that a wider search found at its site.", "r²SCAN": 1.33, "LAK": 1.46, "HSE06": 1.35}], "agreement": {"all methods": {"on_each_member's_sign": {"agree": 3, "disagree": 0}, "on_each_pair's_order": {"agree": 1, "disagree": 0, "too_close_to_tell": 2}}, "LAK against r²SCAN": {"on_each_member's_sign": {"agree": 3, "disagree": 0}, "on_each_pair's_order": {"agree": 1, "disagree": 0, "too_close_to_tell": 2}, "mean_difference": 0.137, "mean_absolute_difference_as_percent_of_the_mean_size": 9.5, "mean_absolute_difference_in_changes_between_members_as_percent_of_their_mean_size": 8.7}, "HSE06 against r²SCAN": {"on_each_member's_sign": {"agree": 3, "disagree": 0}, "on_each_pair's_order": {"agree": 1, "disagree": 0, "too_close_to_tell": 2}, "mean_difference": 0.0267, "mean_absolute_difference_as_percent_of_the_mean_size": 1.9, "mean_absolute_difference_in_changes_between_members_as_percent_of_their_mean_size": 4.3}}}, {"quantity": "the mean over a film of the O 1s shift of a hydroxyl's O at charge −1 (with two electrons trapped on metals), with the hole, in eV", "methods_and_checks": ["Plane-wave PAW DFT in VASP 6.6.1, with the potentials In_d, Ga_d_GW, Zn, O and H, at 450 eV, in a periodic amorphous cell of about 72 metal atoms, made self-consistent at the one k-point (¼, ¼, ¼). Each run begins with a rough one in PBEsol, which in a charged cell gives a BRMIX warning, as it starts from neutral atoms. Every run is a single point at a structure that r²SCAN relaxed in our DFT code, in a cell that a learned potential had quenched. A defect's structure is a minimum from a search about one site. It needn't be the lowest there, nor its charge the stable one. The cell has one defect for about 100 O, and a uniform background cancels any charge. Its O are matched to the perfect film's by the least movement, which also names any vacant site, and a distance from the defect is from the nearest of that site and its H. r²SCAN and LAK are meta-GGAs, and HSE06 is a screened hybrid. A shift is a core electron's binding energy, as XPS sees it, less its element's mean in the perfect cell. An initial-state shift has no hole, and is that of the depth of r²SCAN's 1s level, for the metals too. A shift with the hole comes from the cost in total energy of taking an electron from one atom's O 1s, In 3d, Ga 2p or Zn 2p shell and out of the cell, while the valence electrons relax, without spin, and the atoms and the other core electrons are held. That cost less the 1s level's depth is set against its mean over eight O, or two atoms of that metal, drawn at random from the perfect cell, and the difference is added to the initial-state shift. A defect's cell is aligned with the perfect one on the levels of the half of the atoms that lie furthest from the defect. The atoms described are any hydroxyl's O, the nearest metal to any H on metal and, where electrons are trapped, the nearby metal or pair of metals whose spheres gain most s electrons in r²SCAN. Beside an H, those must also match the metals that hold the electrons in our DFT code. If that leaves no O or no metal, the most changed one is added, which is that within 4 Å whose 1s level the defect moves most, up or down. In, Ga and Zn count as bonded to O within 2.65, 2.35 and 2.5 Å, and to H within 2.45, 2.2 and 2.25, and H to O within 1.3. An initial-state shift can have the wrong sign beside a defect: in our first 450 or so defects, r²SCAN's hole added 0.4 to 1.0 eV at a hydroxyl, and took 0.3 to 1.0 eV from a metal with trapped electrons, 0.2 ± 0.1 from a hydride's metal and 0.1 ± 0.2 from an O beside a vacancy. Beside a charged defect that was alone, with no free carriers, the shifts would be roughly 0.2 eV higher for each positive charge and lower for each negative one, which can be 100% of them, and that isn't added. The few drawn atoms leave the zero of the shifts with a hole unsure by about 0.04 eV, or 8% of a shift of 0.5 eV. In five defects' cells, a cutoff of 600 eV or four k-points moved r²SCAN's shifts by at most 0.01 eV, or 2% of their mean size. Between gases, such shifts were within about 5% of those of PySCF with all electrons, though each metal had only two or three gases. No larger cell was tried, and no second code has repeated a film. Against hydroxyls' measured O 1s shifts in eight crystalline hydroxides and oxyhydroxides, r²SCAN's were 14% (0.16 eV) off on average, mostly too small, which passes our bar of 25%. LAK's and HSE06's were 12% off. In amorphous InGaZnO₄, ZnGa₂O₄ and ZnAl₂O₄, seven separations of O 1s from a metal's line, less the same in that metal's own oxide, were 92% (0.23 eV) off in r²SCAN, which misses that bar, though the sources themselves scatter by 0.1 to 0.3 eV. The shifts of metal–metal bonds in GaSe and InSe had the right sign and were 33% too small, but are too few for a test. No shift at a vacancy or a hydride was checked. Sites with no such form, which can be most of them, give no value. Two sites that lead to one form count once, and a quantity is over those that have it in all its methods. The methods share their atoms, so they can agree on a difference that is only the sample's scatter."], "members": [{"member": "In:Ga:Zn = 1:0:2, cooled at 10 K/ps", "note": "Over 29 values, with a standard error of about 0.08. In 24, the form is shallow in r²SCAN, and may ionise in a larger cell. In 7, the form lies over another that a wider search found at its site. In 29, the form is of a sort that in HSE06 is almost never as stable as charge +1, except in Ga-rich films with no In. In 17, the form leaves a lasting rearrangement of the film.", "r²SCAN": 1.31, "LAK": 1.43, "HSE06": 1.3}, {"member": "In:Ga:Zn = 1:1:4, cooled at 10 K/ps", "note": "Over 26 values, with a standard error of about 0.11. In 16, the form is shallow in r²SCAN, and may ionise in a larger cell. In 26, the form is of a sort that in HSE06 is almost never as stable as charge +1, except in Ga-rich films with no In. In 13, the form leaves a lasting rearrangement of the film. In 4, the form lies over another that a wider search found at its site. In 2, the form relaxes to another structure in HSE06.", "r²SCAN": 1.06, "LAK": 1.16, "HSE06": 1.05}, {"member": "In:Ga:Zn = 0:1:2, cooled at 30 K/ps", "note": "Over 32 values, with a standard error of about 0.10. In 32, the form is of a sort that in HSE06 is almost never as stable as charge +1, except in Ga-rich films with no In. In 17, the form leaves a lasting rearrangement of the film. In 10, the form lies over another that a wider search found at its site. In 7, the form is shallow in r²SCAN, and may ionise in a larger cell. In 1, the form relaxes to another structure in HSE06.", "r²SCAN": 1.02, "LAK": 1.13, "HSE06": 1.02}], "agreement": {"margin": 0.15, "all methods": {"on_each_member's_sign": {"agree": 3, "disagree": 0}, "on_each_pair's_order": {"agree": 2, "disagree": 0, "too_close_to_tell": 1}}, "LAK against r²SCAN": {"on_each_member's_sign": {"agree": 3, "disagree": 0}, "on_each_pair's_order": {"agree": 2, "disagree": 0, "too_close_to_tell": 1}, "mean_difference": 0.11, "mean_absolute_difference_as_percent_of_the_mean_size": 9.7, "mean_absolute_difference_in_changes_between_members_as_percent_of_their_mean_size": 6.9}, "HSE06 against r²SCAN": {"on_each_member's_sign": {"agree": 3, "disagree": 0}, "on_each_pair's_order": {"agree": 2, "disagree": 0, "too_close_to_tell": 1}, "mean_difference": -0.00667, "mean_absolute_difference_as_percent_of_the_mean_size": 0.6, "mean_absolute_difference_in_changes_between_members_as_percent_of_their_mean_size": 3.4}}}, {"quantity": "the mean over a film of the O 1s shift of the most changed O within 4 Å at charge −1, with the hole, in eV", "methods_and_checks": ["Plane-wave PAW DFT in VASP 6.6.1, with the potentials In_d, Ga_d_GW, Zn, O and H, at 450 eV, in a periodic amorphous cell of about 72 metal atoms, made self-consistent at the one k-point (¼, ¼, ¼). Each run begins with a rough one in PBEsol, which in a charged cell gives a BRMIX warning, as it starts from neutral atoms. Every run is a single point at a structure that r²SCAN relaxed in our DFT code, in a cell that a learned potential had quenched. A defect's structure is a minimum from a search about one site. It needn't be the lowest there, nor its charge the stable one. The cell has one defect for about 100 O, and a uniform background cancels any charge. Its O are matched to the perfect film's by the least movement, which also names any vacant site, and a distance from the defect is from the nearest of that site and its H. r²SCAN and LAK are meta-GGAs, and HSE06 is a screened hybrid. A shift is a core electron's binding energy, as XPS sees it, less its element's mean in the perfect cell. An initial-state shift has no hole, and is that of the depth of r²SCAN's 1s level, for the metals too. A shift with the hole comes from the cost in total energy of taking an electron from one atom's O 1s, In 3d, Ga 2p or Zn 2p shell and out of the cell, while the valence electrons relax, without spin, and the atoms and the other core electrons are held. That cost less the 1s level's depth is set against its mean over eight O, or two atoms of that metal, drawn at random from the perfect cell, and the difference is added to the initial-state shift. A defect's cell is aligned with the perfect one on the levels of the half of the atoms that lie furthest from the defect. The atoms described are any hydroxyl's O, the nearest metal to any H on metal and, where electrons are trapped, the nearby metal or pair of metals whose spheres gain most s electrons in r²SCAN. Beside an H, those must also match the metals that hold the electrons in our DFT code. If that leaves no O or no metal, the most changed one is added, which is that within 4 Å whose 1s level the defect moves most, up or down. In, Ga and Zn count as bonded to O within 2.65, 2.35 and 2.5 Å, and to H within 2.45, 2.2 and 2.25, and H to O within 1.3. An initial-state shift can have the wrong sign beside a defect: in our first 450 or so defects, r²SCAN's hole added 0.4 to 1.0 eV at a hydroxyl, and took 0.3 to 1.0 eV from a metal with trapped electrons, 0.2 ± 0.1 from a hydride's metal and 0.1 ± 0.2 from an O beside a vacancy. Beside a charged defect that was alone, with no free carriers, the shifts would be roughly 0.2 eV higher for each positive charge and lower for each negative one, which can be 100% of them, and that isn't added. The few drawn atoms leave the zero of the shifts with a hole unsure by about 0.04 eV, or 8% of a shift of 0.5 eV. In five defects' cells, a cutoff of 600 eV or four k-points moved r²SCAN's shifts by at most 0.01 eV, or 2% of their mean size. Between gases, such shifts were within about 5% of those of PySCF with all electrons, though each metal had only two or three gases. No larger cell was tried, and no second code has repeated a film. Against hydroxyls' measured O 1s shifts in eight crystalline hydroxides and oxyhydroxides, r²SCAN's were 14% (0.16 eV) off on average, mostly too small, which passes our bar of 25%. LAK's and HSE06's were 12% off. In amorphous InGaZnO₄, ZnGa₂O₄ and ZnAl₂O₄, seven separations of O 1s from a metal's line, less the same in that metal's own oxide, were 92% (0.23 eV) off in r²SCAN, which misses that bar, though the sources themselves scatter by 0.1 to 0.3 eV. The shifts of metal–metal bonds in GaSe and InSe had the right sign and were 33% too small, but are too few for a test. No shift at a vacancy or a hydride was checked. Sites with no such form, which can be most of them, give no value. Two sites that lead to one form count once, and a quantity is over those that have it in all its methods. The methods share their atoms, so they can agree on a difference that is only the sample's scatter."], "members": [{"member": "In:Ga:Zn = 1:0:2, cooled at 10 K/ps", "note": "Over 28 values, with a standard error of about 0.07. In 8, the form leaves a lasting rearrangement of the film. In 28, the form is of a sort that usually isn't the lowest at this charge. In 2, the form is shallow in r²SCAN, and may ionise in a larger cell. In 2, the form relaxes to another structure in HSE06.", "r²SCAN": -0.29, "LAK": -0.3, "HSE06": -0.3}, {"member": "In:Ga:Zn = 1:1:4, cooled at 10 K/ps", "note": "Over 24 values, with a standard error of about 0.10. In 24, the form is of a sort that usually isn't the lowest at this charge. In 7, the form leaves a lasting rearrangement of the film."}, {"member": "In:Ga:Zn = 0:1:2, cooled at 30 K/ps", "note": "Over 29 values, with a standard error of about 0.08. In 29, the form is of a sort that usually isn't the lowest at this charge. In 13, the form leaves a lasting rearrangement of the film. In 1, the form lies over another that a wider search found at its site.", "r²SCAN": -0.29, "LAK": -0.29, "HSE06": -0.3}]}, {"quantity": "the mean over a film of the Zn 2p shift of a metal with a share of the trapped electrons at charge −1 (with two electrons trapped on metals), with the hole, in eV", "methods_and_checks": ["Plane-wave PAW DFT in VASP 6.6.1, with the potentials In_d, Ga_d_GW, Zn, O and H, at 450 eV, in a periodic amorphous cell of about 72 metal atoms, made self-consistent at the one k-point (¼, ¼, ¼). Each run begins with a rough one in PBEsol, which in a charged cell gives a BRMIX warning, as it starts from neutral atoms. Every run is a single point at a structure that r²SCAN relaxed in our DFT code, in a cell that a learned potential had quenched. A defect's structure is a minimum from a search about one site. It needn't be the lowest there, nor its charge the stable one. The cell has one defect for about 100 O, and a uniform background cancels any charge. Its O are matched to the perfect film's by the least movement, which also names any vacant site, and a distance from the defect is from the nearest of that site and its H. r²SCAN and LAK are meta-GGAs, and HSE06 is a screened hybrid. A shift is a core electron's binding energy, as XPS sees it, less its element's mean in the perfect cell. An initial-state shift has no hole, and is that of the depth of r²SCAN's 1s level, for the metals too. A shift with the hole comes from the cost in total energy of taking an electron from one atom's O 1s, In 3d, Ga 2p or Zn 2p shell and out of the cell, while the valence electrons relax, without spin, and the atoms and the other core electrons are held. That cost less the 1s level's depth is set against its mean over eight O, or two atoms of that metal, drawn at random from the perfect cell, and the difference is added to the initial-state shift. A defect's cell is aligned with the perfect one on the levels of the half of the atoms that lie furthest from the defect. The atoms described are any hydroxyl's O, the nearest metal to any H on metal and, where electrons are trapped, the nearby metal or pair of metals whose spheres gain most s electrons in r²SCAN. Beside an H, those must also match the metals that hold the electrons in our DFT code. If that leaves no O or no metal, the most changed one is added, which is that within 4 Å whose 1s level the defect moves most, up or down. In, Ga and Zn count as bonded to O within 2.65, 2.35 and 2.5 Å, and to H within 2.45, 2.2 and 2.25, and H to O within 1.3. An initial-state shift can have the wrong sign beside a defect: in our first 450 or so defects, r²SCAN's hole added 0.4 to 1.0 eV at a hydroxyl, and took 0.3 to 1.0 eV from a metal with trapped electrons, 0.2 ± 0.1 from a hydride's metal and 0.1 ± 0.2 from an O beside a vacancy. Beside a charged defect that was alone, with no free carriers, the shifts would be roughly 0.2 eV higher for each positive charge and lower for each negative one, which can be 100% of them, and that isn't added. The few drawn atoms leave the zero of the shifts with a hole unsure by about 0.04 eV, or 8% of a shift of 0.5 eV. In five defects' cells, a cutoff of 600 eV or four k-points moved r²SCAN's shifts by at most 0.01 eV, or 2% of their mean size. Between gases, such shifts were within about 5% of those of PySCF with all electrons, though each metal had only two or three gases. No larger cell was tried, and no second code has repeated a film. Against hydroxyls' measured O 1s shifts in eight crystalline hydroxides and oxyhydroxides, r²SCAN's were 14% (0.16 eV) off on average, mostly too small, which passes our bar of 25%. LAK's and HSE06's were 12% off. In amorphous InGaZnO₄, ZnGa₂O₄ and ZnAl₂O₄, seven separations of O 1s from a metal's line, less the same in that metal's own oxide, were 92% (0.23 eV) off in r²SCAN, which misses that bar, though the sources themselves scatter by 0.1 to 0.3 eV. The shifts of metal–metal bonds in GaSe and InSe had the right sign and were 33% too small, but are too few for a test. No shift at a vacancy or a hydride was checked. Sites with no such form, which can be most of them, give no value. Two sites that lead to one form count once, and a quantity is over those that have it in all its methods. The methods share their atoms, so they can agree on a difference that is only the sample's scatter."], "members": [{"member": "In:Ga:Zn = 1:0:2, cooled at 10 K/ps", "note": "Over 16 values, with a standard error of about 0.09. In 13, the form is shallow in r²SCAN, and may ionise in a larger cell. In 4, the form lies over another that a wider search found at its site. In 16, the form is of a sort that in HSE06 is almost never as stable as charge +1, except in Ga-rich films with no In. In 10, the form leaves a lasting rearrangement of the film.", "r²SCAN": -0.04}, {"member": "In:Ga:Zn = 1:1:4, cooled at 10 K/ps", "note": "Over 15 values, with a standard error of about 0.07. In 10, the form is shallow in r²SCAN, and may ionise in a larger cell. In 15, the form is of a sort that in HSE06 is almost never as stable as charge +1, except in Ga-rich films with no In. In 9, the form leaves a lasting rearrangement of the film. In 2, the form lies over another that a wider search found at its site.", "r²SCAN": -0.03, "LAK": -0.09, "HSE06": -0.11}, {"member": "In:Ga:Zn = 0:1:2, cooled at 30 K/ps", "note": "Over 38 values, with a standard error of about 0.05. In 38, the form is of a sort that in HSE06 is almost never as stable as charge +1, except in Ga-rich films with no In. In 22, the form leaves a lasting rearrangement of the film. In 12, the form lies over another that a wider search found at its site. In 8, the form is shallow in r²SCAN, and may ionise in a larger cell.", "r²SCAN": -0.17, "LAK": -0.2, "HSE06": -0.26}]}, {"quantity": "the mean over a film of the Zn 2p shift of the most changed metal within 4 Å at charge +1, with the hole, in eV", "methods_and_checks": ["Plane-wave PAW DFT in VASP 6.6.1, with the potentials In_d, Ga_d_GW, Zn, O and H, at 450 eV, in a periodic amorphous cell of about 72 metal atoms, made self-consistent at the one k-point (¼, ¼, ¼). Each run begins with a rough one in PBEsol, which in a charged cell gives a BRMIX warning, as it starts from neutral atoms. Every run is a single point at a structure that r²SCAN relaxed in our DFT code, in a cell that a learned potential had quenched. A defect's structure is a minimum from a search about one site. It needn't be the lowest there, nor its charge the stable one. The cell has one defect for about 100 O, and a uniform background cancels any charge. Its O are matched to the perfect film's by the least movement, which also names any vacant site, and a distance from the defect is from the nearest of that site and its H. r²SCAN and LAK are meta-GGAs, and HSE06 is a screened hybrid. A shift is a core electron's binding energy, as XPS sees it, less its element's mean in the perfect cell. An initial-state shift has no hole, and is that of the depth of r²SCAN's 1s level, for the metals too. A shift with the hole comes from the cost in total energy of taking an electron from one atom's O 1s, In 3d, Ga 2p or Zn 2p shell and out of the cell, while the valence electrons relax, without spin, and the atoms and the other core electrons are held. That cost less the 1s level's depth is set against its mean over eight O, or two atoms of that metal, drawn at random from the perfect cell, and the difference is added to the initial-state shift. A defect's cell is aligned with the perfect one on the levels of the half of the atoms that lie furthest from the defect. The atoms described are any hydroxyl's O, the nearest metal to any H on metal and, where electrons are trapped, the nearby metal or pair of metals whose spheres gain most s electrons in r²SCAN. Beside an H, those must also match the metals that hold the electrons in our DFT code. If that leaves no O or no metal, the most changed one is added, which is that within 4 Å whose 1s level the defect moves most, up or down. In, Ga and Zn count as bonded to O within 2.65, 2.35 and 2.5 Å, and to H within 2.45, 2.2 and 2.25, and H to O within 1.3. An initial-state shift can have the wrong sign beside a defect: in our first 450 or so defects, r²SCAN's hole added 0.4 to 1.0 eV at a hydroxyl, and took 0.3 to 1.0 eV from a metal with trapped electrons, 0.2 ± 0.1 from a hydride's metal and 0.1 ± 0.2 from an O beside a vacancy. Beside a charged defect that was alone, with no free carriers, the shifts would be roughly 0.2 eV higher for each positive charge and lower for each negative one, which can be 100% of them, and that isn't added. The few drawn atoms leave the zero of the shifts with a hole unsure by about 0.04 eV, or 8% of a shift of 0.5 eV. In five defects' cells, a cutoff of 600 eV or four k-points moved r²SCAN's shifts by at most 0.01 eV, or 2% of their mean size. Between gases, such shifts were within about 5% of those of PySCF with all electrons, though each metal had only two or three gases. No larger cell was tried, and no second code has repeated a film. Against hydroxyls' measured O 1s shifts in eight crystalline hydroxides and oxyhydroxides, r²SCAN's were 14% (0.16 eV) off on average, mostly too small, which passes our bar of 25%. LAK's and HSE06's were 12% off. In amorphous InGaZnO₄, ZnGa₂O₄ and ZnAl₂O₄, seven separations of O 1s from a metal's line, less the same in that metal's own oxide, were 92% (0.23 eV) off in r²SCAN, which misses that bar, though the sources themselves scatter by 0.1 to 0.3 eV. The shifts of metal–metal bonds in GaSe and InSe had the right sign and were 33% too small, but are too few for a test. No shift at a vacancy or a hydride was checked. Sites with no such form, which can be most of them, give no value. Two sites that lead to one form count once, and a quantity is over those that have it in all its methods. The methods share their atoms, so they can agree on a difference that is only the sample's scatter."], "members": [{"member": "In:Ga:Zn = 1:0:2, cooled at 10 K/ps", "note": "Over 21 values, with a standard error of about 0.05. In 3, the form lies over another that a wider search found at its site. In 1, the form relaxes to another structure in HSE06. In 3, the form leaves a lasting rearrangement of the film.", "r²SCAN": 0.25, "LAK": 0.25, "HSE06": 0.26}, {"member": "In:Ga:Zn = 1:1:4, cooled at 10 K/ps", "note": "Over 14 values, with a standard error of about 0.10. In 6, the form leaves a lasting rearrangement of the film. In 1, the form lies over another that a wider search found at its site.", "r²SCAN": 0.18, "LAK": 0.18, "HSE06": 0.19}, {"member": "In:Ga:Zn = 0:1:2, cooled at 30 K/ps", "note": "Over 17 values, with a standard error of about 0.10. In 8, the form leaves a lasting rearrangement of the film.", "r²SCAN": 0.26, "LAK": 0.27, "HSE06": 0.26}], "agreement": {"all methods": {"on_each_member's_sign": {"agree": 3, "disagree": 0}, "on_each_pair's_order": {"agree": 0, "disagree": 0, "too_close_to_tell": 3}}, "LAK against r²SCAN": {"on_each_member's_sign": {"agree": 3, "disagree": 0}, "on_each_pair's_order": {"agree": 0, "disagree": 0, "too_close_to_tell": 3}, "mean_difference": 0.00333, "mean_absolute_difference_as_percent_of_the_mean_size": 1.4, "mean_absolute_difference_in_changes_between_members_as_percent_of_their_mean_size": null}, "HSE06 against r²SCAN": {"on_each_member's_sign": {"agree": 3, "disagree": 0}, "on_each_pair's_order": {"agree": 0, "disagree": 0, "too_close_to_tell": 3}, "mean_difference": 0.00667, "mean_absolute_difference_as_percent_of_the_mean_size": 2.9, "mean_absolute_difference_in_changes_between_members_as_percent_of_their_mean_size": null}}}, {"quantity": "the mean over a film of the Zn 2p shift of the nearest metal to an H on metal at charge −1, with the hole, in eV", "methods_and_checks": ["Plane-wave PAW DFT in VASP 6.6.1, with the potentials In_d, Ga_d_GW, Zn, O and H, at 450 eV, in a periodic amorphous cell of about 72 metal atoms, made self-consistent at the one k-point (¼, ¼, ¼). Each run begins with a rough one in PBEsol, which in a charged cell gives a BRMIX warning, as it starts from neutral atoms. Every run is a single point at a structure that r²SCAN relaxed in our DFT code, in a cell that a learned potential had quenched. A defect's structure is a minimum from a search about one site. It needn't be the lowest there, nor its charge the stable one. The cell has one defect for about 100 O, and a uniform background cancels any charge. Its O are matched to the perfect film's by the least movement, which also names any vacant site, and a distance from the defect is from the nearest of that site and its H. r²SCAN and LAK are meta-GGAs, and HSE06 is a screened hybrid. A shift is a core electron's binding energy, as XPS sees it, less its element's mean in the perfect cell. An initial-state shift has no hole, and is that of the depth of r²SCAN's 1s level, for the metals too. A shift with the hole comes from the cost in total energy of taking an electron from one atom's O 1s, In 3d, Ga 2p or Zn 2p shell and out of the cell, while the valence electrons relax, without spin, and the atoms and the other core electrons are held. That cost less the 1s level's depth is set against its mean over eight O, or two atoms of that metal, drawn at random from the perfect cell, and the difference is added to the initial-state shift. A defect's cell is aligned with the perfect one on the levels of the half of the atoms that lie furthest from the defect. The atoms described are any hydroxyl's O, the nearest metal to any H on metal and, where electrons are trapped, the nearby metal or pair of metals whose spheres gain most s electrons in r²SCAN. Beside an H, those must also match the metals that hold the electrons in our DFT code. If that leaves no O or no metal, the most changed one is added, which is that within 4 Å whose 1s level the defect moves most, up or down. In, Ga and Zn count as bonded to O within 2.65, 2.35 and 2.5 Å, and to H within 2.45, 2.2 and 2.25, and H to O within 1.3. An initial-state shift can have the wrong sign beside a defect: in our first 450 or so defects, r²SCAN's hole added 0.4 to 1.0 eV at a hydroxyl, and took 0.3 to 1.0 eV from a metal with trapped electrons, 0.2 ± 0.1 from a hydride's metal and 0.1 ± 0.2 from an O beside a vacancy. Beside a charged defect that was alone, with no free carriers, the shifts would be roughly 0.2 eV higher for each positive charge and lower for each negative one, which can be 100% of them, and that isn't added. The few drawn atoms leave the zero of the shifts with a hole unsure by about 0.04 eV, or 8% of a shift of 0.5 eV. In five defects' cells, a cutoff of 600 eV or four k-points moved r²SCAN's shifts by at most 0.01 eV, or 2% of their mean size. Between gases, such shifts were within about 5% of those of PySCF with all electrons, though each metal had only two or three gases. No larger cell was tried, and no second code has repeated a film. Against hydroxyls' measured O 1s shifts in eight crystalline hydroxides and oxyhydroxides, r²SCAN's were 14% (0.16 eV) off on average, mostly too small, which passes our bar of 25%. LAK's and HSE06's were 12% off. In amorphous InGaZnO₄, ZnGa₂O₄ and ZnAl₂O₄, seven separations of O 1s from a metal's line, less the same in that metal's own oxide, were 92% (0.23 eV) off in r²SCAN, which misses that bar, though the sources themselves scatter by 0.1 to 0.3 eV. The shifts of metal–metal bonds in GaSe and InSe had the right sign and were 33% too small, but are too few for a test. No shift at a vacancy or a hydride was checked. Sites with no such form, which can be most of them, give no value. Two sites that lead to one form count once, and a quantity is over those that have it in all its methods. The methods share their atoms, so they can agree on a difference that is only the sample's scatter."], "members": [{"member": "In:Ga:Zn = 1:0:2, cooled at 10 K/ps", "note": "Over 24 values, with a standard error of about 0.05. In 8, the form leaves a lasting rearrangement of the film. In 24, the form is of a sort that usually isn't the lowest at this charge. In 2, the form is shallow in r²SCAN, and may ionise in a larger cell. In 2, the form relaxes to another structure in HSE06.", "r²SCAN": 0.05, "LAK": 0.0, "HSE06": 0.01}, {"member": "In:Ga:Zn = 1:1:4, cooled at 10 K/ps", "note": "Over 17 values, with a standard error of about 0.05. In 17, the form is of a sort that usually isn't the lowest at this charge. In 4, the form leaves a lasting rearrangement of the film.", "LAK": 0.1, "HSE06": 0.11}, {"member": "In:Ga:Zn = 0:1:2, cooled at 30 K/ps", "note": "Over 22 values, with a standard error of about 0.06. In 22, the form is of a sort that usually isn't the lowest at this charge. In 10, the form leaves a lasting rearrangement of the film. In 1, the form lies over another that a wider search found at its site.", "r²SCAN": 0.0, "LAK": -0.03, "HSE06": -0.04}]}, {"quantity": "the mean over a film of the change from the perfect film in the mean initial-state shift of the O other than a hydroxyl's within 4 Å of the defect at charge +1, in eV", "methods_and_checks": ["Plane-wave PAW DFT in VASP 6.6.1, with the potentials In_d, Ga_d_GW, Zn, O and H, at 450 eV, in a periodic amorphous cell of about 72 metal atoms, made self-consistent at the one k-point (¼, ¼, ¼). Each run begins with a rough one in PBEsol, which in a charged cell gives a BRMIX warning, as it starts from neutral atoms. Every run is a single point at a structure that r²SCAN relaxed in our DFT code, in a cell that a learned potential had quenched. A defect's structure is a minimum from a search about one site. It needn't be the lowest there, nor its charge the stable one. The cell has one defect for about 100 O, and a uniform background cancels any charge. Its O are matched to the perfect film's by the least movement, which also names any vacant site, and a distance from the defect is from the nearest of that site and its H. r²SCAN and LAK are meta-GGAs, and HSE06 is a screened hybrid. A shift is a core electron's binding energy, as XPS sees it, less its element's mean in the perfect cell. An initial-state shift has no hole, and is that of the depth of r²SCAN's 1s level, for the metals too. A shift with the hole comes from the cost in total energy of taking an electron from one atom's O 1s, In 3d, Ga 2p or Zn 2p shell and out of the cell, while the valence electrons relax, without spin, and the atoms and the other core electrons are held. That cost less the 1s level's depth is set against its mean over eight O, or two atoms of that metal, drawn at random from the perfect cell, and the difference is added to the initial-state shift. A defect's cell is aligned with the perfect one on the levels of the half of the atoms that lie furthest from the defect. The atoms described are any hydroxyl's O, the nearest metal to any H on metal and, where electrons are trapped, the nearby metal or pair of metals whose spheres gain most s electrons in r²SCAN. Beside an H, those must also match the metals that hold the electrons in our DFT code. If that leaves no O or no metal, the most changed one is added, which is that within 4 Å whose 1s level the defect moves most, up or down. In, Ga and Zn count as bonded to O within 2.65, 2.35 and 2.5 Å, and to H within 2.45, 2.2 and 2.25, and H to O within 1.3. An initial-state shift can have the wrong sign beside a defect: in our first 450 or so defects, r²SCAN's hole added 0.4 to 1.0 eV at a hydroxyl, and took 0.3 to 1.0 eV from a metal with trapped electrons, 0.2 ± 0.1 from a hydride's metal and 0.1 ± 0.2 from an O beside a vacancy. Beside a charged defect that was alone, with no free carriers, the shifts would be roughly 0.2 eV higher for each positive charge and lower for each negative one, which can be 100% of them, and that isn't added. The few drawn atoms leave the zero of the shifts with a hole unsure by about 0.04 eV, or 8% of a shift of 0.5 eV. In five defects' cells, a cutoff of 600 eV or four k-points moved r²SCAN's shifts by at most 0.01 eV, or 2% of their mean size. Between gases, such shifts were within about 5% of those of PySCF with all electrons, though each metal had only two or three gases. No larger cell was tried, and no second code has repeated a film. Against hydroxyls' measured O 1s shifts in eight crystalline hydroxides and oxyhydroxides, r²SCAN's were 14% (0.16 eV) off on average, mostly too small, which passes our bar of 25%. LAK's and HSE06's were 12% off. In amorphous InGaZnO₄, ZnGa₂O₄ and ZnAl₂O₄, seven separations of O 1s from a metal's line, less the same in that metal's own oxide, were 92% (0.23 eV) off in r²SCAN, which misses that bar, though the sources themselves scatter by 0.1 to 0.3 eV. The shifts of metal–metal bonds in GaSe and InSe had the right sign and were 33% too small, but are too few for a test. No shift at a vacancy or a hydride was checked. Sites with no such form, which can be most of them, give no value. Two sites that lead to one form count once, and a quantity is over those that have it in all its methods. The methods share their atoms, so they can agree on a difference that is only the sample's scatter."], "members": [{"member": "In:Ga:Zn = 1:0:2, cooled at 10 K/ps", "note": "Over 27 values, with a standard error of about 0.02. In 4, the form lies over another that a wider search found at its site. In 1, the form relaxes to another structure in HSE06. In 5, the form leaves a lasting rearrangement of the film.", "r²SCAN": 0.08}, {"member": "In:Ga:Zn = 1:1:4, cooled at 10 K/ps", "note": "Over 23 values, with a standard error of about 0.01. In 12, the form leaves a lasting rearrangement of the film. In 1, the form lies over another that a wider search found at its site.", "r²SCAN": 0.07}, {"member": "In:Ga:Zn = 0:1:2, cooled at 30 K/ps", "note": "Over 27 values, with a standard error of about 0.02. In 14, the form leaves a lasting rearrangement of the film. In 1, the form lies over another that a wider search found at its site.", "r²SCAN": 0.09}]}, {"quantity": "the mean over a film of the change from the perfect film in the mean initial-state shift of the O other than a hydroxyl's within 4 Å of the defect at charge −1 (with two electrons trapped on metals), in eV", "methods_and_checks": ["Plane-wave PAW DFT in VASP 6.6.1, with the potentials In_d, Ga_d_GW, Zn, O and H, at 450 eV, in a periodic amorphous cell of about 72 metal atoms, made self-consistent at the one k-point (¼, ¼, ¼). Each run begins with a rough one in PBEsol, which in a charged cell gives a BRMIX warning, as it starts from neutral atoms. Every run is a single point at a structure that r²SCAN relaxed in our DFT code, in a cell that a learned potential had quenched. A defect's structure is a minimum from a search about one site. It needn't be the lowest there, nor its charge the stable one. The cell has one defect for about 100 O, and a uniform background cancels any charge. Its O are matched to the perfect film's by the least movement, which also names any vacant site, and a distance from the defect is from the nearest of that site and its H. r²SCAN and LAK are meta-GGAs, and HSE06 is a screened hybrid. A shift is a core electron's binding energy, as XPS sees it, less its element's mean in the perfect cell. An initial-state shift has no hole, and is that of the depth of r²SCAN's 1s level, for the metals too. A shift with the hole comes from the cost in total energy of taking an electron from one atom's O 1s, In 3d, Ga 2p or Zn 2p shell and out of the cell, while the valence electrons relax, without spin, and the atoms and the other core electrons are held. That cost less the 1s level's depth is set against its mean over eight O, or two atoms of that metal, drawn at random from the perfect cell, and the difference is added to the initial-state shift. A defect's cell is aligned with the perfect one on the levels of the half of the atoms that lie furthest from the defect. The atoms described are any hydroxyl's O, the nearest metal to any H on metal and, where electrons are trapped, the nearby metal or pair of metals whose spheres gain most s electrons in r²SCAN. Beside an H, those must also match the metals that hold the electrons in our DFT code. If that leaves no O or no metal, the most changed one is added, which is that within 4 Å whose 1s level the defect moves most, up or down. In, Ga and Zn count as bonded to O within 2.65, 2.35 and 2.5 Å, and to H within 2.45, 2.2 and 2.25, and H to O within 1.3. An initial-state shift can have the wrong sign beside a defect: in our first 450 or so defects, r²SCAN's hole added 0.4 to 1.0 eV at a hydroxyl, and took 0.3 to 1.0 eV from a metal with trapped electrons, 0.2 ± 0.1 from a hydride's metal and 0.1 ± 0.2 from an O beside a vacancy. Beside a charged defect that was alone, with no free carriers, the shifts would be roughly 0.2 eV higher for each positive charge and lower for each negative one, which can be 100% of them, and that isn't added. The few drawn atoms leave the zero of the shifts with a hole unsure by about 0.04 eV, or 8% of a shift of 0.5 eV. In five defects' cells, a cutoff of 600 eV or four k-points moved r²SCAN's shifts by at most 0.01 eV, or 2% of their mean size. Between gases, such shifts were within about 5% of those of PySCF with all electrons, though each metal had only two or three gases. No larger cell was tried, and no second code has repeated a film. Against hydroxyls' measured O 1s shifts in eight crystalline hydroxides and oxyhydroxides, r²SCAN's were 14% (0.16 eV) off on average, mostly too small, which passes our bar of 25%. LAK's and HSE06's were 12% off. In amorphous InGaZnO₄, ZnGa₂O₄ and ZnAl₂O₄, seven separations of O 1s from a metal's line, less the same in that metal's own oxide, were 92% (0.23 eV) off in r²SCAN, which misses that bar, though the sources themselves scatter by 0.1 to 0.3 eV. The shifts of metal–metal bonds in GaSe and InSe had the right sign and were 33% too small, but are too few for a test. No shift at a vacancy or a hydride was checked. Sites with no such form, which can be most of them, give no value. Two sites that lead to one form count once, and a quantity is over those that have it in all its methods. The methods share their atoms, so they can agree on a difference that is only the sample's scatter."], "members": [{"member": "In:Ga:Zn = 1:0:2, cooled at 10 K/ps", "note": "Over 29 values, with a standard error of about 0.02. In 24, the form is shallow in r²SCAN, and may ionise in a larger cell. In 7, the form lies over another that a wider search found at its site. In 29, the form is of a sort that in HSE06 is almost never as stable as charge +1, except in Ga-rich films with no In. In 17, the form leaves a lasting rearrangement of the film.", "r²SCAN": -0.04}, {"member": "In:Ga:Zn = 1:1:4, cooled at 10 K/ps", "note": "Over 26 values, with a standard error of about 0.02. In 16, the form is shallow in r²SCAN, and may ionise in a larger cell. In 26, the form is of a sort that in HSE06 is almost never as stable as charge +1, except in Ga-rich films with no In. In 13, the form leaves a lasting rearrangement of the film. In 4, the form lies over another that a wider search found at its site. In 2, the form relaxes to another structure in HSE06.", "r²SCAN": -0.07}, {"member": "In:Ga:Zn = 0:1:2, cooled at 30 K/ps", "note": "Over 32 values, with a standard error of about 0.02. In 32, the form is of a sort that in HSE06 is almost never as stable as charge +1, except in Ga-rich films with no In. In 17, the form leaves a lasting rearrangement of the film. In 10, the form lies over another that a wider search found at its site. In 7, the form is shallow in r²SCAN, and may ionise in a larger cell. In 1, the form relaxes to another structure in HSE06.", "r²SCAN": -0.04}]}, {"quantity": "the mean over a film of the change from the perfect film in the mean initial-state shift of the O within 4 Å of the defect at charge −1, in eV", "methods_and_checks": ["Plane-wave PAW DFT in VASP 6.6.1, with the potentials In_d, Ga_d_GW, Zn, O and H, at 450 eV, in a periodic amorphous cell of about 72 metal atoms, made self-consistent at the one k-point (¼, ¼, ¼). Each run begins with a rough one in PBEsol, which in a charged cell gives a BRMIX warning, as it starts from neutral atoms. Every run is a single point at a structure that r²SCAN relaxed in our DFT code, in a cell that a learned potential had quenched. A defect's structure is a minimum from a search about one site. It needn't be the lowest there, nor its charge the stable one. The cell has one defect for about 100 O, and a uniform background cancels any charge. Its O are matched to the perfect film's by the least movement, which also names any vacant site, and a distance from the defect is from the nearest of that site and its H. r²SCAN and LAK are meta-GGAs, and HSE06 is a screened hybrid. A shift is a core electron's binding energy, as XPS sees it, less its element's mean in the perfect cell. An initial-state shift has no hole, and is that of the depth of r²SCAN's 1s level, for the metals too. A shift with the hole comes from the cost in total energy of taking an electron from one atom's O 1s, In 3d, Ga 2p or Zn 2p shell and out of the cell, while the valence electrons relax, without spin, and the atoms and the other core electrons are held. That cost less the 1s level's depth is set against its mean over eight O, or two atoms of that metal, drawn at random from the perfect cell, and the difference is added to the initial-state shift. A defect's cell is aligned with the perfect one on the levels of the half of the atoms that lie furthest from the defect. The atoms described are any hydroxyl's O, the nearest metal to any H on metal and, where electrons are trapped, the nearby metal or pair of metals whose spheres gain most s electrons in r²SCAN. Beside an H, those must also match the metals that hold the electrons in our DFT code. If that leaves no O or no metal, the most changed one is added, which is that within 4 Å whose 1s level the defect moves most, up or down. In, Ga and Zn count as bonded to O within 2.65, 2.35 and 2.5 Å, and to H within 2.45, 2.2 and 2.25, and H to O within 1.3. An initial-state shift can have the wrong sign beside a defect: in our first 450 or so defects, r²SCAN's hole added 0.4 to 1.0 eV at a hydroxyl, and took 0.3 to 1.0 eV from a metal with trapped electrons, 0.2 ± 0.1 from a hydride's metal and 0.1 ± 0.2 from an O beside a vacancy. Beside a charged defect that was alone, with no free carriers, the shifts would be roughly 0.2 eV higher for each positive charge and lower for each negative one, which can be 100% of them, and that isn't added. The few drawn atoms leave the zero of the shifts with a hole unsure by about 0.04 eV, or 8% of a shift of 0.5 eV. In five defects' cells, a cutoff of 600 eV or four k-points moved r²SCAN's shifts by at most 0.01 eV, or 2% of their mean size. Between gases, such shifts were within about 5% of those of PySCF with all electrons, though each metal had only two or three gases. No larger cell was tried, and no second code has repeated a film. Against hydroxyls' measured O 1s shifts in eight crystalline hydroxides and oxyhydroxides, r²SCAN's were 14% (0.16 eV) off on average, mostly too small, which passes our bar of 25%. LAK's and HSE06's were 12% off. In amorphous InGaZnO₄, ZnGa₂O₄ and ZnAl₂O₄, seven separations of O 1s from a metal's line, less the same in that metal's own oxide, were 92% (0.23 eV) off in r²SCAN, which misses that bar, though the sources themselves scatter by 0.1 to 0.3 eV. The shifts of metal–metal bonds in GaSe and InSe had the right sign and were 33% too small, but are too few for a test. No shift at a vacancy or a hydride was checked. Sites with no such form, which can be most of them, give no value. Two sites that lead to one form count once, and a quantity is over those that have it in all its methods. The methods share their atoms, so they can agree on a difference that is only the sample's scatter."], "members": [{"member": "In:Ga:Zn = 1:0:2, cooled at 10 K/ps", "note": "Over 28 values, with a standard error of about 0.02. In 8, the form leaves a lasting rearrangement of the film. In 28, the form is of a sort that usually isn't the lowest at this charge. In 2, the form is shallow in r²SCAN, and may ionise in a larger cell. In 2, the form relaxes to another structure in HSE06.", "r²SCAN": -0.11}, {"member": "In:Ga:Zn = 1:1:4, cooled at 10 K/ps", "note": "Over 24 values, with a standard error of about 0.02. In 24, the form is of a sort that usually isn't the lowest at this charge. In 7, the form leaves a lasting rearrangement of the film.", "r²SCAN": -0.08}, {"member": "In:Ga:Zn = 0:1:2, cooled at 30 K/ps", "note": "Over 29 values, with a standard error of about 0.02. In 29, the form is of a sort that usually isn't the lowest at this charge. In 13, the form leaves a lasting rearrangement of the film. In 1, the form lies over another that a wider search found at its site.", "r²SCAN": -0.11}]}, {"quantity": "the mean over a film of the change from the perfect film in the number of the cell's O other than a hydroxyl's with an initial-state shift of over +0.8 eV at charge +1", "methods_and_checks": ["Plane-wave PAW DFT in VASP 6.6.1, with the potentials In_d, Ga_d_GW, Zn, O and H, at 450 eV, in a periodic amorphous cell of about 72 metal atoms, made self-consistent at the one k-point (¼, ¼, ¼). Each run begins with a rough one in PBEsol, which in a charged cell gives a BRMIX warning, as it starts from neutral atoms. Every run is a single point at a structure that r²SCAN relaxed in our DFT code, in a cell that a learned potential had quenched. A defect's structure is a minimum from a search about one site. It needn't be the lowest there, nor its charge the stable one. The cell has one defect for about 100 O, and a uniform background cancels any charge. Its O are matched to the perfect film's by the least movement, which also names any vacant site, and a distance from the defect is from the nearest of that site and its H. r²SCAN and LAK are meta-GGAs, and HSE06 is a screened hybrid. A shift is a core electron's binding energy, as XPS sees it, less its element's mean in the perfect cell. An initial-state shift has no hole, and is that of the depth of r²SCAN's 1s level, for the metals too. A shift with the hole comes from the cost in total energy of taking an electron from one atom's O 1s, In 3d, Ga 2p or Zn 2p shell and out of the cell, while the valence electrons relax, without spin, and the atoms and the other core electrons are held. That cost less the 1s level's depth is set against its mean over eight O, or two atoms of that metal, drawn at random from the perfect cell, and the difference is added to the initial-state shift. A defect's cell is aligned with the perfect one on the levels of the half of the atoms that lie furthest from the defect. The atoms described are any hydroxyl's O, the nearest metal to any H on metal and, where electrons are trapped, the nearby metal or pair of metals whose spheres gain most s electrons in r²SCAN. Beside an H, those must also match the metals that hold the electrons in our DFT code. If that leaves no O or no metal, the most changed one is added, which is that within 4 Å whose 1s level the defect moves most, up or down. In, Ga and Zn count as bonded to O within 2.65, 2.35 and 2.5 Å, and to H within 2.45, 2.2 and 2.25, and H to O within 1.3. An initial-state shift can have the wrong sign beside a defect: in our first 450 or so defects, r²SCAN's hole added 0.4 to 1.0 eV at a hydroxyl, and took 0.3 to 1.0 eV from a metal with trapped electrons, 0.2 ± 0.1 from a hydride's metal and 0.1 ± 0.2 from an O beside a vacancy. Beside a charged defect that was alone, with no free carriers, the shifts would be roughly 0.2 eV higher for each positive charge and lower for each negative one, which can be 100% of them, and that isn't added. The few drawn atoms leave the zero of the shifts with a hole unsure by about 0.04 eV, or 8% of a shift of 0.5 eV. In five defects' cells, a cutoff of 600 eV or four k-points moved r²SCAN's shifts by at most 0.01 eV, or 2% of their mean size. Between gases, such shifts were within about 5% of those of PySCF with all electrons, though each metal had only two or three gases. No larger cell was tried, and no second code has repeated a film. Against hydroxyls' measured O 1s shifts in eight crystalline hydroxides and oxyhydroxides, r²SCAN's were 14% (0.16 eV) off on average, mostly too small, which passes our bar of 25%. LAK's and HSE06's were 12% off. In amorphous InGaZnO₄, ZnGa₂O₄ and ZnAl₂O₄, seven separations of O 1s from a metal's line, less the same in that metal's own oxide, were 92% (0.23 eV) off in r²SCAN, which misses that bar, though the sources themselves scatter by 0.1 to 0.3 eV. The shifts of metal–metal bonds in GaSe and InSe had the right sign and were 33% too small, but are too few for a test. No shift at a vacancy or a hydride was checked. Sites with no such form, which can be most of them, give no value. Two sites that lead to one form count once, and a quantity is over those that have it in all its methods. The methods share their atoms, so they can agree on a difference that is only the sample's scatter."], "members": [{"member": "In:Ga:Zn = 1:0:2, cooled at 10 K/ps", "note": "Over 27 values, with a standard error of about 0.07. In 4, the form lies over another that a wider search found at its site. In 1, the form relaxes to another structure in HSE06. In 5, the form leaves a lasting rearrangement of the film.", "r²SCAN": 0.07}, {"member": "In:Ga:Zn = 1:1:4, cooled at 10 K/ps", "note": "Over 23 values, with a standard error of about 0.13. In 12, the form leaves a lasting rearrangement of the film. In 1, the form lies over another that a wider search found at its site.", "r²SCAN": 0.04}, {"member": "In:Ga:Zn = 0:1:2, cooled at 30 K/ps", "note": "Over 27 values, with a standard error of about 0.25. In 14, the form leaves a lasting rearrangement of the film. In 1, the form lies over another that a wider search found at its site.", "r²SCAN": 0.41}]}, {"quantity": "the mean over a film of the change from the perfect film in the number of the cell's O other than a hydroxyl's with an initial-state shift of over +0.8 eV at charge −1 (with two electrons trapped on metals)", "methods_and_checks": ["Plane-wave PAW DFT in VASP 6.6.1, with the potentials In_d, Ga_d_GW, Zn, O and H, at 450 eV, in a periodic amorphous cell of about 72 metal atoms, made self-consistent at the one k-point (¼, ¼, ¼). Each run begins with a rough one in PBEsol, which in a charged cell gives a BRMIX warning, as it starts from neutral atoms. Every run is a single point at a structure that r²SCAN relaxed in our DFT code, in a cell that a learned potential had quenched. A defect's structure is a minimum from a search about one site. It needn't be the lowest there, nor its charge the stable one. The cell has one defect for about 100 O, and a uniform background cancels any charge. Its O are matched to the perfect film's by the least movement, which also names any vacant site, and a distance from the defect is from the nearest of that site and its H. r²SCAN and LAK are meta-GGAs, and HSE06 is a screened hybrid. A shift is a core electron's binding energy, as XPS sees it, less its element's mean in the perfect cell. An initial-state shift has no hole, and is that of the depth of r²SCAN's 1s level, for the metals too. A shift with the hole comes from the cost in total energy of taking an electron from one atom's O 1s, In 3d, Ga 2p or Zn 2p shell and out of the cell, while the valence electrons relax, without spin, and the atoms and the other core electrons are held. That cost less the 1s level's depth is set against its mean over eight O, or two atoms of that metal, drawn at random from the perfect cell, and the difference is added to the initial-state shift. A defect's cell is aligned with the perfect one on the levels of the half of the atoms that lie furthest from the defect. The atoms described are any hydroxyl's O, the nearest metal to any H on metal and, where electrons are trapped, the nearby metal or pair of metals whose spheres gain most s electrons in r²SCAN. Beside an H, those must also match the metals that hold the electrons in our DFT code. If that leaves no O or no metal, the most changed one is added, which is that within 4 Å whose 1s level the defect moves most, up or down. In, Ga and Zn count as bonded to O within 2.65, 2.35 and 2.5 Å, and to H within 2.45, 2.2 and 2.25, and H to O within 1.3. An initial-state shift can have the wrong sign beside a defect: in our first 450 or so defects, r²SCAN's hole added 0.4 to 1.0 eV at a hydroxyl, and took 0.3 to 1.0 eV from a metal with trapped electrons, 0.2 ± 0.1 from a hydride's metal and 0.1 ± 0.2 from an O beside a vacancy. Beside a charged defect that was alone, with no free carriers, the shifts would be roughly 0.2 eV higher for each positive charge and lower for each negative one, which can be 100% of them, and that isn't added. The few drawn atoms leave the zero of the shifts with a hole unsure by about 0.04 eV, or 8% of a shift of 0.5 eV. In five defects' cells, a cutoff of 600 eV or four k-points moved r²SCAN's shifts by at most 0.01 eV, or 2% of their mean size. Between gases, such shifts were within about 5% of those of PySCF with all electrons, though each metal had only two or three gases. No larger cell was tried, and no second code has repeated a film. Against hydroxyls' measured O 1s shifts in eight crystalline hydroxides and oxyhydroxides, r²SCAN's were 14% (0.16 eV) off on average, mostly too small, which passes our bar of 25%. LAK's and HSE06's were 12% off. In amorphous InGaZnO₄, ZnGa₂O₄ and ZnAl₂O₄, seven separations of O 1s from a metal's line, less the same in that metal's own oxide, were 92% (0.23 eV) off in r²SCAN, which misses that bar, though the sources themselves scatter by 0.1 to 0.3 eV. The shifts of metal–metal bonds in GaSe and InSe had the right sign and were 33% too small, but are too few for a test. No shift at a vacancy or a hydride was checked. Sites with no such form, which can be most of them, give no value. Two sites that lead to one form count once, and a quantity is over those that have it in all its methods. The methods share their atoms, so they can agree on a difference that is only the sample's scatter."], "members": [{"member": "In:Ga:Zn = 1:0:2, cooled at 10 K/ps", "note": "Over 29 values, with a standard error of about 0.06. In 24, the form is shallow in r²SCAN, and may ionise in a larger cell. In 7, the form lies over another that a wider search found at its site. In 29, the form is of a sort that in HSE06 is almost never as stable as charge +1, except in Ga-rich films with no In. In 17, the form leaves a lasting rearrangement of the film.", "r²SCAN": 0.1}, {"member": "In:Ga:Zn = 1:1:4, cooled at 10 K/ps", "note": "Over 26 values, with a standard error of about 0.12. In 16, the form is shallow in r²SCAN, and may ionise in a larger cell. In 26, the form is of a sort that in HSE06 is almost never as stable as charge +1, except in Ga-rich films with no In. In 13, the form leaves a lasting rearrangement of the film. In 4, the form lies over another that a wider search found at its site. In 2, the form relaxes to another structure in HSE06.", "r²SCAN": -0.31}, {"member": "In:Ga:Zn = 0:1:2, cooled at 30 K/ps", "note": "Over 32 values, with a standard error of about 0.18. In 32, the form is of a sort that in HSE06 is almost never as stable as charge +1, except in Ga-rich films with no In. In 17, the form leaves a lasting rearrangement of the film. In 10, the form lies over another that a wider search found at its site. In 7, the form is shallow in r²SCAN, and may ionise in a larger cell. In 1, the form relaxes to another structure in HSE06.", "r²SCAN": -0.78}]}, {"quantity": "the mean over a film of the change from the perfect film in the number of the cell's O with an initial-state shift of over +0.8 eV at charge −1", "methods_and_checks": ["Plane-wave PAW DFT in VASP 6.6.1, with the potentials In_d, Ga_d_GW, Zn, O and H, at 450 eV, in a periodic amorphous cell of about 72 metal atoms, made self-consistent at the one k-point (¼, ¼, ¼). Each run begins with a rough one in PBEsol, which in a charged cell gives a BRMIX warning, as it starts from neutral atoms. Every run is a single point at a structure that r²SCAN relaxed in our DFT code, in a cell that a learned potential had quenched. A defect's structure is a minimum from a search about one site. It needn't be the lowest there, nor its charge the stable one. The cell has one defect for about 100 O, and a uniform background cancels any charge. Its O are matched to the perfect film's by the least movement, which also names any vacant site, and a distance from the defect is from the nearest of that site and its H. r²SCAN and LAK are meta-GGAs, and HSE06 is a screened hybrid. A shift is a core electron's binding energy, as XPS sees it, less its element's mean in the perfect cell. An initial-state shift has no hole, and is that of the depth of r²SCAN's 1s level, for the metals too. A shift with the hole comes from the cost in total energy of taking an electron from one atom's O 1s, In 3d, Ga 2p or Zn 2p shell and out of the cell, while the valence electrons relax, without spin, and the atoms and the other core electrons are held. That cost less the 1s level's depth is set against its mean over eight O, or two atoms of that metal, drawn at random from the perfect cell, and the difference is added to the initial-state shift. A defect's cell is aligned with the perfect one on the levels of the half of the atoms that lie furthest from the defect. The atoms described are any hydroxyl's O, the nearest metal to any H on metal and, where electrons are trapped, the nearby metal or pair of metals whose spheres gain most s electrons in r²SCAN. Beside an H, those must also match the metals that hold the electrons in our DFT code. If that leaves no O or no metal, the most changed one is added, which is that within 4 Å whose 1s level the defect moves most, up or down. In, Ga and Zn count as bonded to O within 2.65, 2.35 and 2.5 Å, and to H within 2.45, 2.2 and 2.25, and H to O within 1.3. An initial-state shift can have the wrong sign beside a defect: in our first 450 or so defects, r²SCAN's hole added 0.4 to 1.0 eV at a hydroxyl, and took 0.3 to 1.0 eV from a metal with trapped electrons, 0.2 ± 0.1 from a hydride's metal and 0.1 ± 0.2 from an O beside a vacancy. Beside a charged defect that was alone, with no free carriers, the shifts would be roughly 0.2 eV higher for each positive charge and lower for each negative one, which can be 100% of them, and that isn't added. The few drawn atoms leave the zero of the shifts with a hole unsure by about 0.04 eV, or 8% of a shift of 0.5 eV. In five defects' cells, a cutoff of 600 eV or four k-points moved r²SCAN's shifts by at most 0.01 eV, or 2% of their mean size. Between gases, such shifts were within about 5% of those of PySCF with all electrons, though each metal had only two or three gases. No larger cell was tried, and no second code has repeated a film. Against hydroxyls' measured O 1s shifts in eight crystalline hydroxides and oxyhydroxides, r²SCAN's were 14% (0.16 eV) off on average, mostly too small, which passes our bar of 25%. LAK's and HSE06's were 12% off. In amorphous InGaZnO₄, ZnGa₂O₄ and ZnAl₂O₄, seven separations of O 1s from a metal's line, less the same in that metal's own oxide, were 92% (0.23 eV) off in r²SCAN, which misses that bar, though the sources themselves scatter by 0.1 to 0.3 eV. The shifts of metal–metal bonds in GaSe and InSe had the right sign and were 33% too small, but are too few for a test. No shift at a vacancy or a hydride was checked. Sites with no such form, which can be most of them, give no value. Two sites that lead to one form count once, and a quantity is over those that have it in all its methods. The methods share their atoms, so they can agree on a difference that is only the sample's scatter."], "members": [{"member": "In:Ga:Zn = 1:0:2, cooled at 10 K/ps", "note": "Over 28 values, with a standard error of about 0.000. In 8, the form leaves a lasting rearrangement of the film. In 28, the form is of a sort that usually isn't the lowest at this charge. In 2, the form is shallow in r²SCAN, and may ionise in a larger cell. In 2, the form relaxes to another structure in HSE06.", "r²SCAN": 0.0}, {"member": "In:Ga:Zn = 1:1:4, cooled at 10 K/ps", "note": "Over 24 values, with a standard error of about 0.16. In 24, the form is of a sort that usually isn't the lowest at this charge. In 7, the form leaves a lasting rearrangement of the film."}, {"member": "In:Ga:Zn = 0:1:2, cooled at 30 K/ps", "note": "Over 29 values, with a standard error of about 0.23. In 29, the form is of a sort that usually isn't the lowest at this charge. In 13, the form leaves a lasting rearrangement of the film. In 1, the form lies over another that a wider search found at its site.", "r²SCAN": -0.41}]}, {"quantity": "the mean over a film of the Ga 2p shift of a metal with a share of the trapped electrons at charge −1 (with two electrons trapped on metals), with the hole, in eV", "methods_and_checks": ["Plane-wave PAW DFT in VASP 6.6.1, with the potentials In_d, Ga_d_GW, Zn, O and H, at 450 eV, in a periodic amorphous cell of about 72 metal atoms, made self-consistent at the one k-point (¼, ¼, ¼). Each run begins with a rough one in PBEsol, which in a charged cell gives a BRMIX warning, as it starts from neutral atoms. Every run is a single point at a structure that r²SCAN relaxed in our DFT code, in a cell that a learned potential had quenched. A defect's structure is a minimum from a search about one site. It needn't be the lowest there, nor its charge the stable one. The cell has one defect for about 100 O, and a uniform background cancels any charge. Its O are matched to the perfect film's by the least movement, which also names any vacant site, and a distance from the defect is from the nearest of that site and its H. r²SCAN and LAK are meta-GGAs, and HSE06 is a screened hybrid. A shift is a core electron's binding energy, as XPS sees it, less its element's mean in the perfect cell. An initial-state shift has no hole, and is that of the depth of r²SCAN's 1s level, for the metals too. A shift with the hole comes from the cost in total energy of taking an electron from one atom's O 1s, In 3d, Ga 2p or Zn 2p shell and out of the cell, while the valence electrons relax, without spin, and the atoms and the other core electrons are held. That cost less the 1s level's depth is set against its mean over eight O, or two atoms of that metal, drawn at random from the perfect cell, and the difference is added to the initial-state shift. A defect's cell is aligned with the perfect one on the levels of the half of the atoms that lie furthest from the defect. The atoms described are any hydroxyl's O, the nearest metal to any H on metal and, where electrons are trapped, the nearby metal or pair of metals whose spheres gain most s electrons in r²SCAN. Beside an H, those must also match the metals that hold the electrons in our DFT code. If that leaves no O or no metal, the most changed one is added, which is that within 4 Å whose 1s level the defect moves most, up or down. In, Ga and Zn count as bonded to O within 2.65, 2.35 and 2.5 Å, and to H within 2.45, 2.2 and 2.25, and H to O within 1.3. An initial-state shift can have the wrong sign beside a defect: in our first 450 or so defects, r²SCAN's hole added 0.4 to 1.0 eV at a hydroxyl, and took 0.3 to 1.0 eV from a metal with trapped electrons, 0.2 ± 0.1 from a hydride's metal and 0.1 ± 0.2 from an O beside a vacancy. Beside a charged defect that was alone, with no free carriers, the shifts would be roughly 0.2 eV higher for each positive charge and lower for each negative one, which can be 100% of them, and that isn't added. The few drawn atoms leave the zero of the shifts with a hole unsure by about 0.04 eV, or 8% of a shift of 0.5 eV. In five defects' cells, a cutoff of 600 eV or four k-points moved r²SCAN's shifts by at most 0.01 eV, or 2% of their mean size. Between gases, such shifts were within about 5% of those of PySCF with all electrons, though each metal had only two or three gases. No larger cell was tried, and no second code has repeated a film. Against hydroxyls' measured O 1s shifts in eight crystalline hydroxides and oxyhydroxides, r²SCAN's were 14% (0.16 eV) off on average, mostly too small, which passes our bar of 25%. LAK's and HSE06's were 12% off. In amorphous InGaZnO₄, ZnGa₂O₄ and ZnAl₂O₄, seven separations of O 1s from a metal's line, less the same in that metal's own oxide, were 92% (0.23 eV) off in r²SCAN, which misses that bar, though the sources themselves scatter by 0.1 to 0.3 eV. The shifts of metal–metal bonds in GaSe and InSe had the right sign and were 33% too small, but are too few for a test. No shift at a vacancy or a hydride was checked. Sites with no such form, which can be most of them, give no value. Two sites that lead to one form count once, and a quantity is over those that have it in all its methods. The methods share their atoms, so they can agree on a difference that is only the sample's scatter."], "members": [{"member": "In:Ga:Zn = 1:1:4, cooled at 10 K/ps", "note": "Over 5 values, with a standard error of about 0.20. In 4, the form is shallow in r²SCAN, and may ionise in a larger cell. In 5, the form is of a sort that in HSE06 is almost never as stable as charge +1, except in Ga-rich films with no In. In 2, the form leaves a lasting rearrangement of the film. In 1, the form lies over another that a wider search found at its site. In 1, the form relaxes to another structure in HSE06.", "r²SCAN": -0.61, "LAK": -0.66, "HSE06": -0.68}, {"member": "In:Ga:Zn = 0:1:2, cooled at 30 K/ps", "note": "Over 18 values, with a standard error of about 0.08. In 18, the form is of a sort that in HSE06 is almost never as stable as charge +1, except in Ga-rich films with no In. In 11, the form leaves a lasting rearrangement of the film. In 3, the form is shallow in r²SCAN, and may ionise in a larger cell. In 4, the form lies over another that a wider search found at its site. In 2, the form relaxes to another structure in HSE06.", "r²SCAN": -0.68, "LAK": -0.7, "HSE06": -0.75}], "agreement": {"margin": 0.29, "all methods": {"on_each_member's_sign": {"agree": 2, "disagree": 0}, "on_each_pair's_order": {"agree": 0, "disagree": 0, "too_close_to_tell": 1}}, "LAK against r²SCAN": {"on_each_member's_sign": {"agree": 2, "disagree": 0}, "on_each_pair's_order": {"agree": 0, "disagree": 0, "too_close_to_tell": 1}, "mean_difference": -0.035, "mean_absolute_difference_as_percent_of_the_mean_size": 5.4, "mean_absolute_difference_in_changes_between_members_as_percent_of_their_mean_size": null}, "HSE06 against r²SCAN": {"on_each_member's_sign": {"agree": 2, "disagree": 0}, "on_each_pair's_order": {"agree": 0, "disagree": 0, "too_close_to_tell": 1}, "mean_difference": -0.07, "mean_absolute_difference_as_percent_of_the_mean_size": 10.9, "mean_absolute_difference_in_changes_between_members_as_percent_of_their_mean_size": null}}}, {"quantity": "the mean over a film of the Ga 2p shift of the most changed metal within 4 Å at charge +1, with the hole, in eV", "methods_and_checks": ["Plane-wave PAW DFT in VASP 6.6.1, with the potentials In_d, Ga_d_GW, Zn, O and H, at 450 eV, in a periodic amorphous cell of about 72 metal atoms, made self-consistent at the one k-point (¼, ¼, ¼). Each run begins with a rough one in PBEsol, which in a charged cell gives a BRMIX warning, as it starts from neutral atoms. Every run is a single point at a structure that r²SCAN relaxed in our DFT code, in a cell that a learned potential had quenched. A defect's structure is a minimum from a search about one site. It needn't be the lowest there, nor its charge the stable one. The cell has one defect for about 100 O, and a uniform background cancels any charge. Its O are matched to the perfect film's by the least movement, which also names any vacant site, and a distance from the defect is from the nearest of that site and its H. r²SCAN and LAK are meta-GGAs, and HSE06 is a screened hybrid. A shift is a core electron's binding energy, as XPS sees it, less its element's mean in the perfect cell. An initial-state shift has no hole, and is that of the depth of r²SCAN's 1s level, for the metals too. A shift with the hole comes from the cost in total energy of taking an electron from one atom's O 1s, In 3d, Ga 2p or Zn 2p shell and out of the cell, while the valence electrons relax, without spin, and the atoms and the other core electrons are held. That cost less the 1s level's depth is set against its mean over eight O, or two atoms of that metal, drawn at random from the perfect cell, and the difference is added to the initial-state shift. A defect's cell is aligned with the perfect one on the levels of the half of the atoms that lie furthest from the defect. The atoms described are any hydroxyl's O, the nearest metal to any H on metal and, where electrons are trapped, the nearby metal or pair of metals whose spheres gain most s electrons in r²SCAN. Beside an H, those must also match the metals that hold the electrons in our DFT code. If that leaves no O or no metal, the most changed one is added, which is that within 4 Å whose 1s level the defect moves most, up or down. In, Ga and Zn count as bonded to O within 2.65, 2.35 and 2.5 Å, and to H within 2.45, 2.2 and 2.25, and H to O within 1.3. An initial-state shift can have the wrong sign beside a defect: in our first 450 or so defects, r²SCAN's hole added 0.4 to 1.0 eV at a hydroxyl, and took 0.3 to 1.0 eV from a metal with trapped electrons, 0.2 ± 0.1 from a hydride's metal and 0.1 ± 0.2 from an O beside a vacancy. Beside a charged defect that was alone, with no free carriers, the shifts would be roughly 0.2 eV higher for each positive charge and lower for each negative one, which can be 100% of them, and that isn't added. The few drawn atoms leave the zero of the shifts with a hole unsure by about 0.04 eV, or 8% of a shift of 0.5 eV. In five defects' cells, a cutoff of 600 eV or four k-points moved r²SCAN's shifts by at most 0.01 eV, or 2% of their mean size. Between gases, such shifts were within about 5% of those of PySCF with all electrons, though each metal had only two or three gases. No larger cell was tried, and no second code has repeated a film. Against hydroxyls' measured O 1s shifts in eight crystalline hydroxides and oxyhydroxides, r²SCAN's were 14% (0.16 eV) off on average, mostly too small, which passes our bar of 25%. LAK's and HSE06's were 12% off. In amorphous InGaZnO₄, ZnGa₂O₄ and ZnAl₂O₄, seven separations of O 1s from a metal's line, less the same in that metal's own oxide, were 92% (0.23 eV) off in r²SCAN, which misses that bar, though the sources themselves scatter by 0.1 to 0.3 eV. The shifts of metal–metal bonds in GaSe and InSe had the right sign and were 33% too small, but are too few for a test. No shift at a vacancy or a hydride was checked. Sites with no such form, which can be most of them, give no value. Two sites that lead to one form count once, and a quantity is over those that have it in all its methods. The methods share their atoms, so they can agree on a difference that is only the sample's scatter."], "members": [{"member": "In:Ga:Zn = 1:1:4, cooled at 10 K/ps", "note": "Over 4 values, with a standard error of about 0.12. In 1, the form leaves a lasting rearrangement of the film.", "r²SCAN": 0.35, "LAK": 0.37, "HSE06": 0.37}, {"member": "In:Ga:Zn = 0:1:2, cooled at 30 K/ps", "note": "Over 10 values, with a standard error of about 0.08. In 6, the form leaves a lasting rearrangement of the film. In 1, the form lies over another that a wider search found at its site.", "r²SCAN": 0.19, "LAK": 0.2, "HSE06": 0.21}], "agreement": {"margin": 0.17, "all methods": {"on_each_member's_sign": {"agree": 2, "disagree": 0}, "on_each_pair's_order": {"agree": 0, "disagree": 0, "too_close_to_tell": 1}}, "LAK against r²SCAN": {"on_each_member's_sign": {"agree": 2, "disagree": 0}, "on_each_pair's_order": {"agree": 0, "disagree": 0, "too_close_to_tell": 1}, "mean_difference": 0.015, "mean_absolute_difference_as_percent_of_the_mean_size": 5.6, "mean_absolute_difference_in_changes_between_members_as_percent_of_their_mean_size": null}, "HSE06 against r²SCAN": {"on_each_member's_sign": {"agree": 2, "disagree": 0}, "on_each_pair's_order": {"agree": 0, "disagree": 0, "too_close_to_tell": 1}, "mean_difference": 0.02, "mean_absolute_difference_as_percent_of_the_mean_size": 7.4, "mean_absolute_difference_in_changes_between_members_as_percent_of_their_mean_size": null}}}, {"quantity": "the mean over a film of the Ga 2p shift of the nearest metal to an H on metal at charge −1, with the hole, in eV", "methods_and_checks": ["Plane-wave PAW DFT in VASP 6.6.1, with the potentials In_d, Ga_d_GW, Zn, O and H, at 450 eV, in a periodic amorphous cell of about 72 metal atoms, made self-consistent at the one k-point (¼, ¼, ¼). Each run begins with a rough one in PBEsol, which in a charged cell gives a BRMIX warning, as it starts from neutral atoms. Every run is a single point at a structure that r²SCAN relaxed in our DFT code, in a cell that a learned potential had quenched. A defect's structure is a minimum from a search about one site. It needn't be the lowest there, nor its charge the stable one. The cell has one defect for about 100 O, and a uniform background cancels any charge. Its O are matched to the perfect film's by the least movement, which also names any vacant site, and a distance from the defect is from the nearest of that site and its H. r²SCAN and LAK are meta-GGAs, and HSE06 is a screened hybrid. A shift is a core electron's binding energy, as XPS sees it, less its element's mean in the perfect cell. An initial-state shift has no hole, and is that of the depth of r²SCAN's 1s level, for the metals too. A shift with the hole comes from the cost in total energy of taking an electron from one atom's O 1s, In 3d, Ga 2p or Zn 2p shell and out of the cell, while the valence electrons relax, without spin, and the atoms and the other core electrons are held. That cost less the 1s level's depth is set against its mean over eight O, or two atoms of that metal, drawn at random from the perfect cell, and the difference is added to the initial-state shift. A defect's cell is aligned with the perfect one on the levels of the half of the atoms that lie furthest from the defect. The atoms described are any hydroxyl's O, the nearest metal to any H on metal and, where electrons are trapped, the nearby metal or pair of metals whose spheres gain most s electrons in r²SCAN. Beside an H, those must also match the metals that hold the electrons in our DFT code. If that leaves no O or no metal, the most changed one is added, which is that within 4 Å whose 1s level the defect moves most, up or down. In, Ga and Zn count as bonded to O within 2.65, 2.35 and 2.5 Å, and to H within 2.45, 2.2 and 2.25, and H to O within 1.3. An initial-state shift can have the wrong sign beside a defect: in our first 450 or so defects, r²SCAN's hole added 0.4 to 1.0 eV at a hydroxyl, and took 0.3 to 1.0 eV from a metal with trapped electrons, 0.2 ± 0.1 from a hydride's metal and 0.1 ± 0.2 from an O beside a vacancy. Beside a charged defect that was alone, with no free carriers, the shifts would be roughly 0.2 eV higher for each positive charge and lower for each negative one, which can be 100% of them, and that isn't added. The few drawn atoms leave the zero of the shifts with a hole unsure by about 0.04 eV, or 8% of a shift of 0.5 eV. In five defects' cells, a cutoff of 600 eV or four k-points moved r²SCAN's shifts by at most 0.01 eV, or 2% of their mean size. Between gases, such shifts were within about 5% of those of PySCF with all electrons, though each metal had only two or three gases. No larger cell was tried, and no second code has repeated a film. Against hydroxyls' measured O 1s shifts in eight crystalline hydroxides and oxyhydroxides, r²SCAN's were 14% (0.16 eV) off on average, mostly too small, which passes our bar of 25%. LAK's and HSE06's were 12% off. In amorphous InGaZnO₄, ZnGa₂O₄ and ZnAl₂O₄, seven separations of O 1s from a metal's line, less the same in that metal's own oxide, were 92% (0.23 eV) off in r²SCAN, which misses that bar, though the sources themselves scatter by 0.1 to 0.3 eV. The shifts of metal–metal bonds in GaSe and InSe had the right sign and were 33% too small, but are too few for a test. No shift at a vacancy or a hydride was checked. Sites with no such form, which can be most of them, give no value. Two sites that lead to one form count once, and a quantity is over those that have it in all its methods. The methods share their atoms, so they can agree on a difference that is only the sample's scatter."], "members": [{"member": "In:Ga:Zn = 1:1:4, cooled at 10 K/ps", "note": "Over 4 values, with a standard error of about 0.17. In 2, the form leaves a lasting rearrangement of the film. In 4, the form is of a sort that usually isn't the lowest at this charge."}, {"member": "In:Ga:Zn = 0:1:2, cooled at 30 K/ps", "note": "Over 7 values, with a standard error of about 0.08. In 7, the form is of a sort that usually isn't the lowest at this charge. In 3, the form leaves a lasting rearrangement of the film.", "HSE06": -0.15}]}]}